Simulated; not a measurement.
{"formula": "SrCa2Ag", "space_group": "P4/mmm", "property": "electric field gradients and quadrupole couplings", "method": {"name": "r²SCAN", "program": "dft", "known_error": "In our tests on 74 crystals, 83 quadrupole couplings of various elements lay typically 10% from the measured ones, and within 25% four times in five, though small ones can be far off."}, "notes": ["The gradients are for atoms at rest. Vzz is the tensor's principal value of largest size. A coupling is the size of eQVzz/h, for the isotope's tabulated quadrupole moment Q (Stone, IAEA, INDC(NDS)-0833, 2021)."], "caution": "Some of these results are doubtful; see the notes after them.", "values": {"sites": {"Sr": {"Vzz_1e21_V_per_m2": -3.32, "asymmetry": 0.0, "isotope": "87Sr", "quadrupole_coupling_size_MHz": 24.5, "highest_NQR_line_MHz": 4.08}, "Ca": {"Vzz_1e21_V_per_m2": 0.23, "asymmetry": 0.0, "Vzz_axis": "along c (towards a neighbouring Ca)", "isotope": "43Ca", "quadrupole_coupling_size_MHz": 0.229, "highest_NQR_line_MHz": 0.049}, "Ag": {"Vzz_1e21_V_per_m2": 0.53, "asymmetry": 0.0}}}, "structure": {"cell": {"a": 3.819, "c": 9.958}, "sites": [["Sr", "1a", 0, 0, 0], ["Ca", "2h", 0.5, 0.5, 0.323], ["Ag", "1b", 0, 0, 0.5]], "relaxed_in": "r²SCAN", "starting_structure": "a calculated one from the Alexandria database"}, "ground_state": {"method": "r²SCAN", "program": "dft", "energy_above_hull_meV_per_atom": 54, "magnetic_order": "none"}, "notes_on_the_results": {"notes": ["At Sr and Ag, a coarser mesh of k-points may change the gradient by up to a quarter, or by 0.04 × 10²¹ V/m² where it is small.", "The remaining notes are on the crystal's structure and ground state.", "Another structure of this formula, one from Alexandria in space group Cmcm, lies 38 meV per atom below the crystal."]}, "run_times": {"this_property": ["r²SCAN single point with electric field gradients (4 atoms, 7,056 k-points): 19 s on 16 vCPUs (Intel Xeon).", "r²SCAN single point with electric field gradients (4 atoms, 2,700 k-points): 27 s on 4 vCPUs (Intel Xeon).", "Together these used 6.9 vCPU-minutes."]}}